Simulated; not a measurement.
{"formula": "Sc5Ir2Au2", "space_group": "Cmce", "property": "Bader charges", "method": {"name": "r²SCAN, with Bader's analysis of the density", "program": "our DFT code", "known_error": "In our tests on over 100 crystals, our DFT code's and VASP's mean charges of an element differed by 0.01 e in the median, and by about 0.3 e at most, in perchlorates, where our DFT code's match a calculation with all the electrons."}, "notes": ["Sites are numbered by element in the order of the structure's list, and are given only where an element's atoms differ by 0.05 e or more.", "A Bader charge is not an oxidation state: in a salt it's usually smaller, and in an alloy it also counts how the atoms share the space.", "Our own script averages the atoms' charges, and gives any maximum of the density on a bond between two like atoms of a non-metal or metalloid to those atoms.", "Electrons between the atoms, as in an electride, count as an atom's unless the density has a maximum there.", "The values leave out spin–orbit coupling."], "values": {"mean_charges_e": {"Sc": 1.6, "Ir": -2.17, "Au": -1.82}, "charges_of_unlike_sites_e": {"Sc1": 1.53, "Sc2": 1.61}, "mean_basin_volumes_Å3": {"Sc": 11.2, "Ir": 28.7, "Au": 32.4}}, "structure": {"cell": {"a": 14.685, "b": 6.872, "c": 7.066}, "sites": [["Sc", "4a", 0, 0, 0], ["Sc", "16g", 0.1305, 0.176, 0.3246], ["Ir", "8f", 0, 0.1309, 0.6351], ["Au", "8d", 0.2122, 0, 0]], "relaxed_in": "r²SCAN", "starting_structure": "a calculated one from the Alexandria database"}, "ground_state": {"method": "r²SCAN", "program": "our DFT code", "energy_above_hull_meV_per_atom": 68, "magnetic_order": "none"}, "run_times": {"this_property": ["Our DFT code, r²SCAN single point with Bader charges (18 atoms, 300 k-points): 28 s on 16 vCPUs (Intel Xeon)."]}}